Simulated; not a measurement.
{"formula": "ZrPdIn", "space_group": "P-62m", "property": "optical response and colour of a metal", "method": {"name": "r²SCAN", "program": "dft", "known_error": "In our tests on 21 metals, its reflectance near 633 nm missed the measured one by 4 percentage points in the median, but by 19 to 28 in copper, TiN and AuAl₂, and in an earlier test by 38 in VN."}, "notes": ["The spectrum is that of independent particles, without local fields or spin–orbit coupling. The free electrons' damping isn't calculated, but taken as 0.1 eV. The transitions between bands are smeared by 0.1 eV, and their lifetimes, which would smooth peaks and dips, are left out.", "A reflectance is a flat surface's at normal incidence, and the colour is that of its mirror reflection in daylight. They and ε are means over polarisations. The film is free-standing and has that mean ε, and the sunlight is AM1.5G. The sphere is far smaller than the wavelength, and a value for a range is a mean over photon energy.", "The lowest plasmon is taken as the first energy at which ε₁ rises through zero with an ε₂ under 2, or under 5 if that zero is sharp. The strongest peak of energy loss can lie far higher. Over 8 eV ε₁ often grazes zero, so the plasmon can be many eV wide, and another zero could have counted. Its energy hasn't been tested against measurement."], "caution": "Some of these results are doubtful; see the notes after them.", "structure": {"cell": {"a": 7.513, "c": 3.579}, "sites": [["Zr", "3f", 0.3988, 0, 0], ["Pd", "1a", 0, 0, 0], ["Pd", "2d", "1/3", "2/3", 0.5], ["In", "3g", 0.7312, 0, 0.5]], "relaxed_in": "r²SCAN", "starting_structure": "a calculated one from the Alexandria database"}, "values": {"unscreened_plasma_energy_of_free_electrons_eV": 2.35, "least_unscreened_plasma_energy_over_polarisations_eV": 0.87, "polarisation_of_plasmon_and_onset": "along c", "lowest_plasmon_eV": 12.42, "interband_onset_eV": null, "reflectance_percent": {"450 nm": 50, "550 nm": 57, "633 nm": 58, "650 nm": 57}, "permittivity_at_633_nm": {"ε1": 3.4, "ε2": 31}, "interband_ε2": {"0.5 eV": 18, "0.75 eV": 34, "1 eV": 28, "1.25 eV": 26, "1.5 eV": 28, "2 eV": 30, "3 eV": 14, "5 eV": 11}, "colour_CIELAB": {"L*": 80, "a*": 1, "b*": 5, "C*": 5}, "sunlight_absorbed_by_an_opaque_piece_percent": 45, "daylight_through_a_10_nm_film_percent": 19, "width_of_hyperbolic_range_eV": 0.21, "absorption_of_a_small_sphere_in_water_um2_per_um3": {"400 to 700 nm": 13, "700 to 1350 nm": 3.5}, "mean_interband_ε2_from_800_to_2500_nm": 29}, "ground_state": {"method": "r²SCAN", "program": "dft", "energy_above_hull_meV_per_atom": 7, "magnetic_order": "none"}, "notes_on_the_results": {"notes": ["The free electrons' plasma energy is 2.35 eV (0.9 across c and 3.9 along c). The plasmon is given for light polarised along c, where the crystal conducts best. That polarisation's ε₁ first rises through zero at 0.59 eV, but with an ε₂ of 14 that is too damped to count as a plasmon. The lowest zero that is sharp, or has little loss, is the plasmon at 12.42 eV.", "Up to 8 eV, the mean ε₂ of the transitions between bands has local peaks of 35 at 0.8 eV and 32 at 1.8 eV. For light polarised along c, the ε₂ of the transitions between bands is already over 1 at 0.3 eV, the lowest energy that is looked at, so no onset is given. A clear window, in which it stays under 1 just above the plasmon, is looked for only where the plasmon lies under 5 eV.", "At 633 nm, by axis, ε is 2.6 + 36i across c and 5.1 + 20i along c. Depending on the polarisation, it reflects 62% across c and 50% along c, a contrast of 12 points.", "The absorption of a small sphere of it in water has no strong, clear peak between 0.5 and 5 eV, but rises to 48 μm² per μm³ by 5 eV. The sphere's plasmon needs ε₁ near −3.5 and a small ε₂.", "From 0.3 eV, the lowest energy that is looked at, to 0.51 eV the crystal is hyperbolic: ε₁ is negative for one polarisation and positive for another, and in both larger in size than ε₂. The loss matters least at 0.31 eV, where ε is 44 + 15i across c and −106 + 50i along c. Its upper end is set by the negative ε₁, and just beyond it ε is −15 + 15i along c.", "Its free electrons move almost only along one direction. Such a metal often opens a gap by a Peierls distortion, which needs a larger cell or less symmetry than the relaxation allows.", "The remaining notes are on the crystal's structure and ground state.", "The crystal lies 7 meV per atom above another structure of this formula, one from our own calculations in space group P-62c."]}, "run_times": {"this_property": ["r²SCAN single point with independent-particle optics (9 atoms, 432 k-points, 147 bands, k·p interpolation between the k-points): 1.8 min on 4 vCPUs (AMD EPYC)."]}}